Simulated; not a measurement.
{"material": "amorphous Ge₇Se₆₂Te₃₁", "nominal_atomic_percent": {"Ge": 7.0, "Se": 62.0, "Te": 31.0}, "how_its_cells_were_made": "A learned potential (a NEP) cooled 6 melts of about 100 atoms (starting temperature 1200 K) at 0.7 K/ps, under 0.3 GPa, and another, PET-MAD, annealed them. VASP, in r²SCAN+rVV10 without spin, then relaxed each glass's atoms and volume at 0 K. The melts were cooled under a load, which was chosen to bring six trial glasses near their measured densities. So fast a quench leaves more disorder than a real glass has, and the composition may really crystallise or unmix.", "cell": "Number 6 of 6. One cell's values scatter about the glass's.", "atoms_in_the_cell": {"Ge": 7, "Se": 62, "Te": 31}, "structure": {"method": "A learned potential's quench, last relaxed in r²SCAN+rVV10 by our DFT code.", "cubic_cell_side_angstrom": 14.792, "positions_angstrom": {"Ge": [[5.33, 13.69, 6.42], [3.32, 4.71, 12.77], [4.92, 1.7, 8.75], [13.13, 6.69, 10.03], [5.38, 2.24, 5.37], [1.23, 7.09, 11.0], [7.25, 5.37, 13.26]], "Se": [[2.69, 6.03, 1.53], [6.27, 3.42, 3.51], [1.9, 10.27, 1.36], [6.81, 2.03, 11.86], [3.12, 1.56, 4.97], [6.48, 12.3, 7.95], [9.79, 13.24, 4.23], [1.38, 14.01, 10.5], [4.44, 12.62, 4.53], [10.25, 13.31, 14.32], [5.11, 8.48, 0.29], [6.96, 0.51, 5.83], [3.2, 2.32, 10.27], [13.59, 7.43, 0.48], [2.7, 7.98, 7.82], [14.06, 8.39, 11.41], [10.9, 5.14, 5.84], [9.68, 14.48, 7.85], [0.34, 5.63, 9.33], [8.64, 8.89, 13.49], [11.8, 11.01, 12.86], [3.15, 8.19, 10.15], [10.04, 7.72, 10.04], [11.85, 1.47, 13.02], [2.34, 7.17, 4.94], [1.83, 14.2, 14.21], [3.05, 14.07, 1.51], [9.93, 4.73, 3.64], [3.71, 4.64, 10.41], [6.61, 14.01, 12.95], [3.6, 0.04, 7.61], [2.12, 4.87, 5.5], [12.57, 10.42, 6.76], [5.45, 10.22, 11.82], [5.33, 3.58, 7.35], [11.74, 7.56, 8.32], [9.05, 0.02, 0.93], [4.37, 1.16, 1.48], [11.69, 5.19, 11.22], [7.88, 4.18, 11.35], [5.2, 4.58, 14.22], [7.52, 7.42, 12.05], [2.16, 2.71, 13.38], [1.94, 6.6, 13.21], [10.22, 14.69, 12.41], [10.95, 1.26, 6.82], [6.83, 14.05, 0.46], [8.41, 5.31, 0.5], [13.6, 4.2, 13.72], [11.81, 7.93, 3.8], [9.94, 12.5, 6.42], [4.6, 7.24, 2.21], [14.53, 0.7, 4.63], [0.3, 10.73, 14.46], [6.99, 0.99, 9.8], [14.61, 4.62, 5.76], [7.57, 12.46, 3.69], [0.85, 9.5, 7.66], [11.82, 4.1, 0.46], [3.49, 13.03, 10.29], [13.81, 0.57, 12.12], [13.28, 11.77, 11.34]], "Te": [[3.06, 2.97, 2.84], [11.92, 12.74, 9.32], [13.29, 12.73, 5.55], [8.02, 8.37, 2.81], [8.73, 9.67, 9.01], [7.92, 10.95, 1.69], [0.43, 11.71, 3.92], [0.69, 3.4, 0.58], [4.86, 10.29, 7.8], [0.78, 7.25, 2.8], [14.5, 1.33, 7.28], [10.77, 6.45, 0.21], [7.53, 11.38, 12.93], [7.64, 6.6, 8.01], [0.16, 13.5, 8.13], [14.35, 2.4, 10.34], [9.71, 9.0, 4.86], [6.17, 9.35, 5.42], [14.42, 13.18, 0.03], [9.11, 4.34, 7.39], [8.7, 2.57, 3.74], [11.88, 3.28, 9.48], [9.4, 11.92, 10.48], [2.53, 11.26, 5.78], [12.49, 1.96, 3.83], [13.69, 4.45, 3.31], [5.76, 6.72, 5.96], [3.61, 11.75, 12.58], [4.41, 10.83, 0.99], [12.69, 9.37, 1.78], [13.94, 8.51, 5.82]]}}, "density": {"method": "The volume that VASP's r²SCAN+rVV10 gave after the learned potential's quench.", "known_error": "It was about 4% under the measured density in 32 chalcogenide glasses and films.", "g_per_cm3": 4.8}, "thermal_conductivity": {"method": "Calculated by the harmonic theory of Allen and Feldman, in r²SCAN+rVV10 without spin, by our plane-wave PAW DFT code. That relaxed the cell's atoms again at its volume, to 0.003 eV/Å, and found its force constants by perturbation theory, at 300 eV and Γ. They were interpolated to 4×4×4 wavevectors. The long-ranged forces of the Born charges are left out in this cell, where the filled and empty levels at that k-point, which may be a defect's, lie within 0.5 eV, and the levels there are smeared by 0.05 eV. A mode's diffusivity sums its couplings to the others by the heat flux, and we gave that sum's delta function a Gaussian's standard deviation of 0.3 meV, which is four spacings of the lower half of the modes. The modes have Bose–Einstein statistics, and the structure is frozen at every temperature. Anharmonicity, the long free paths of sound waves, any electrons' heat and a film's interfaces are left out.", "known_error": "It usually reads low, and it failed its check on changes. For about 35 chalcogenide glasses and films at room temperature, it gave a median of about 0.75 of the measured value, and 0.6 to 1.15 for eight in ten. Most bulk selenides read about 0.7, as did Ge₂Sb₂Te₅, the best-measured film, while one laboratory's films and two Te-rich glasses mostly read high. It followed the changes among bulk Ge–Ga–Se glasses, but among like tellurides it did worse than assuming none. Other temperatures are unchecked, and many such glasses soften or crystallise below 600 K.", "at_300_k_w_per_m_k": 0.144, "along_x_y_and_z_at_300_k_w_per_m_k": [0.155, 0.146, 0.13], "by_temperature_w_per_m_k": {"100 K": 0.136, "150 K": 0.141, "200 K": 0.142, "250 K": 0.143, "300 K": 0.144, "400 K": 0.144, "500 K": 0.144, "600 K": 0.145}}, "run_times": ["r²SCAN+rVV10 relaxation, perturbation theory and Allen–Feldman sums in our DFT code (100 atoms): 2,781 s on 16 vCPUs (AMD EPYC)."]}